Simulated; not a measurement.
{"formula": "Fr3YbF6", "space_group": "R-3m", "property": "relaxed structure and formation energy", "method": {"name": "r²SCAN", "program": "our DFT code", "known_error": "On oxides and halides in our tests, it missed measured formation enthalpies by 0.07 eV per atom and volumes by 1% on average."}, "notes": ["A learned potential took the relaxation's first steps, and DFT finished it. No distortion of lower symmetry was looked for, except any that an order of spins or orbitals brings, so the crystal may be unstable against one.", "The values with spin–orbit coupling rest on a further run, with no atom moved and the spins started along c. All the others leave it out. In our tests on six compounds, our DFT code and VASP differed by 0.01 eV per atom on average in the coupling's effect on the formation energy.", "The hull is built from a list of measured and predicted phases of these elements, in the same method. Most of those were relaxed by a learned potential and then loosely by DFT, which in a few left the potential's cell as it was.", "A label such as Fr1 counts that element's sites, in the structure's order.", "The formation energy is relative to bcc Fr (a calculated form, as the solid has never been made), fcc Yb and F₂ molecules.", "Nearly all the compounds of Fr from which the hull is built are copies of like elements' compounds, so a missing competing phase is likelier than usual.", "r²SCAN binds trivalent Yb too weakly, by about 0.6 eV for each Yb atom beyond its usual error, and divalent YbCl₂ by 0.4, in our tests against measurement. It also puts Yb's filled 4f levels too high, which narrows the gap of a compound of divalent Yb or closes it.", "Francium has no stable isotope, so this crystal is radioactive.", "Beside the open 4f shell of trivalent Ce, Eu or Yb, the gap in r²SCAN usually opens at the 4f levels, and was 4 to 8 times too narrow in our tests on five oxides.", "With spin–orbit coupling a gap in r²SCAN is usually too narrow, so it needn't be nearer the real one than the gap without.", "r²SCAN can choose the wrong magnetic order, or give one to a crystal that really has none."], "caution": "Some of these results are doubtful; see the notes after them.", "values": {"formation_energy_eV_per_atom": -3.379, "energy_above_hull_meV_per_atom": 0, "band_gap_eV": 1.22, "gap_is_direct": false, "least_direct_gap_eV": 1.24, "density_g_per_cm3": 6.12, "volume_Å3_per_atom": 25.93, "magnetic_order": "ferromagnetic", "kind_of_order_is_decided_in_this_method": false, "net_moment_μB_per_formula_unit": 1.0, "formation_energy_with_spin_orbit_eV_per_atom": -3.392, "band_gap_with_spin_orbit_eV": 0.87, "dimensions_of_bonding": 3, "is_polar": false, "nearest_neighbours_Å": {"Yb–F": 2.14, "Fr–F": 2.99}, "neighbours": {"Fr1": "6 F at 2.99 Å", "Fr2": "9 F (3 at 3.11 and 6 at 3.36 Å)", "Yb": "6 F at 2.14 Å [YbF₆ octahedron]", "F": "1 Yb at 2.14 Å and 4 Fr (1 at 2.99, 1 at 3.11 and 2 at 3.36 Å)"}, "lowest_mixture_of_other_formulas": [{"formula": "FrF", "space_group": "Fm-3m", "share_of_atoms": 0.5, "formation_energy_eV_per_atom": -2.761, "structure_is_by_analogy": true}, {"formula": "FrYb2F7", "space_group": "Cmmm", "share_of_atoms": 0.5, "formation_energy_eV_per_atom": -3.902, "structure_is_by_analogy": true}], "energy_above_that_mixture_meV_per_atom": -48}, "structure": {"cell": {"a": 6.72, "c": 19.886}, "sites": [["Fr", "3a", 0, 0, 0], ["Fr", "6c", 0, 0, 0.2233], ["Yb", "3b", 0, 0, 0.5], ["F", "18h", 0.1539, 0.8461, 0.5593]], "relaxed_in": "r²SCAN", "before_relaxation": {"source": "a guess, made by putting other elements into another crystal's structure, with its cell estimated from like compounds, by learned potentials and a fit to DFT's volumes", "space_group": "Fm-3m", "cell": {"a": 10.052}, "sites": [["Fr", "4a", 0, 0, 0], ["Fr", "8c", 0.25, 0.25, 0.25], ["Yb", "4b", 0.5, 0.5, 0.5], ["F", "24e", 0.283, 0, 0]]}}, "notes_on_the_results": {"notes": ["The lowest orders that were compared lie within 1 meV per magnetic atom of each other, so in this method the crystal would order only below about 10 K, if at all, unless other pairs of spins couple more strongly.", "The crystal's relaxation moved far from the starting structure.", "The crystal's relaxation began in space group Fm-3m with 10 atoms in the primitive cell, and didn't keep that symmetry.", "Another structure of this formula, one built by analogy with a form of Cs₃YF₆, in space group Fm-3m, lies 15 meV per atom above the crystal.", "The magnetic order is undecided, since the lowest states are too close to rank with confidence.", "The starting structure's symmetry leaves electrons in a partly filled degenerate level, so strains that split it were tried too, and led to this state.", "Spin–orbit coupling, which the search of orders leaves out, splits an f shell's levels by itself, so the real crystal may gain nothing by distorting.", "The band gap is indirect, from the zone-boundary point k = (0, 0.5, 1) to the zone-boundary point k = (0, 0, 1.5). Both edges of the gap belong to the minority spin. The least direct gap within one spin lies at the zone-boundary point k = (0, 0, 1.5). Here k is in the reciprocal axes of the conventional cell."]}, "run_times": {"relaxation_and_ground_state": ["The learned potential PET-MAD, first guess at the structure, which DFT may not use (10 atoms): 10 s on 4 vCPUs (Intel Xeon).", "Our DFT code, r²SCAN single point, 13 runs: from 24 s (10 atoms, 4×4×4 k-mesh, light settings) to 6.0 min (20 atoms, 32 k-points, spin-polarised, light settings) on 4 vCPUs, summing to 19 min.", "Our DFT code, r²SCAN single point, 4 runs (20 atoms, spin-polarised): from 21 s (32 k-points, light settings) to 56 s (100 k-points) on 16 vCPUs (AMD EPYC), summing to 2.5 min.", "Our DFT code, r²SCAN relaxation, 4 runs (spin-polarised): from 54 s (10 atoms, 6×6×6 k-mesh, 6 steps) to 3.4 min (20 atoms, 25 k-points, 14 steps) on 16 vCPUs, summing to 8.1 min.", "Our DFT code, r²SCAN relaxation, 2 runs (10 atoms, 50 k-points, spin-polarised): 1.9 min (2 steps) and 6.6 min (21 steps) on 4 vCPUs (Intel Xeon).", "Our DFT code, r²SCAN single point with band energies, 2 runs (10 atoms, 200 k-points, spin-polarised): 18 s (bands at 21 k-points) and 26 s (bands at 32 k-points) on 16 vCPUs (AMD EPYC).", "Our DFT code, r²SCAN single point with band energies (10 atoms, 25 k-points, bands at 12 k-points, spin-polarised): 57 s on 4 vCPUs (Intel Xeon).", "Our DFT code, r²SCAN+SOC single point with band energies, 2 runs (10 atoms, 25 k-points): 38 s (bands at 12 k-points) and 81 s (with a search for the band edges over many further k-points) on 16 vCPUs (AMD EPYC).", "Together these used 5.5 vCPU-hours."]}}